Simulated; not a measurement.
{"series": "on α-cristobalite SiO₂(101) with 4.9 single silanols per nm²: ZnL₂ binds at O–H and loses L as HL", "what_changes": "the ligand L", "about": "These values are gathered from the members' own records, and the series may have further members that aren't given here. A pair of members is compared in the methods that have both. The methods disagree on it if two put it in opposite orders, each by more than any stated margin, and it's otherwise too close to tell if one is within that margin. Signs are counted likewise. A percentage is null where the mean size is within the margin. Agreement between methods doesn't show that they're right.", "quantities": [{"quantity": "the barrier from the lowest earlier minimum on the surface to the saddle, in eV", "methods_and_checks": ["Plane-wave PAW DFT on slabs in VASP 6.6.1, with no zero-point terms. A learned potential proposed the structures, r²SCAN+rVV10 converged them, and any other method is a single point on those. This sort of step missed our check against measurements. Against 4 measured apparent activation energies, of silanes with silica's OH and of water with Al–CH₃, with zero-point terms added, r²SCAN+rVV10 was off by 0.27 eV on average (31% of their mean size), and too low in 2. On the same structures the error was 0.26 eV (30%) in HSE06-D3(BJ), 0.28 eV (33%) in rev-vdW-DF2, 0.48 eV (56%) in RPBE. Of 5 differences over 0.3 eV between those cases, r²SCAN+rVV10 had the right sign in 3, and was off by 0.45 eV (55%) on average. One reference was measured in supercritical CO₂, and one is our slope through two measured rates. No barrier of a metal precursor, or on a nitride, was checked. As a rough test of energies, one molecule's ligand exchanges in r²SCAN+rVV10 released this share of a whole cycle's measured heat, which includes the film's condensation: 72% for Al₂O₃. These checks, and any counts of repeated searches, are from calculations in our DFT code, another code. On our DFT code's structures for 81 cases, VASP's barriers and energies differed from that code's by a mean 0.016 eV in r²SCAN+rVV10 (1.4% of their mean size), by 0.009 eV or less in HSE06-D3(BJ) and RPBE (under 1%), and by 0.031 eV in rev-vdW-DF2 (3%). In the 38 quickest of 64 cases that were repeated whole, r²SCAN+rVV10's values differed by a median 0.013 eV (1%). But three of those searches ended with another path or site, and had values up to fourfold, or 1.5 eV, apart. RPBE has no dispersion term, so can put a state that dispersion binds, as it does a large adsorbed molecule, far too high. The methods' agreement is therefore also counted without it. A value “on a cluster” is a hybrid's on the slab, corrected to the named method on a cluster that is cut from it, and so isn't independent of that hybrid's."], "members": [{"member": "Cl", "r²SCAN+rVV10": 0.82, "CCSD(T) on a cluster": 0.95, "HSE06-D3(BJ)": 0.88, "rev-vdW-DF2": 0.76, "RPBE": 0.85, "ωB97M-V on a cluster": 0.94}, {"member": "Me", "r²SCAN+rVV10": 0.57, "CCSD(T) on a cluster": 0.66, "HSE06-D3(BJ)": 0.65, "rev-vdW-DF2": 0.6, "RPBE": 0.75, "ωB97M-V on a cluster": 0.74}], "agreement": {"margin": 0.03, "all methods but CCSD(T) on a cluster and RPBE and ωB97M-V on a cluster": {"on_each_member's_sign": {"agree": 2, "disagree": 0}, "on_each_pair's_order": {"agree": 1, "disagree": 0}}, "all methods": {"on_each_member's_sign": {"agree": 2, "disagree": 0}, "on_each_pair's_order": {"agree": 1, "disagree": 0}}, "HSE06-D3(BJ) against r²SCAN+rVV10": {"on_each_member's_sign": {"agree": 2, "disagree": 0}, "on_each_pair's_order": {"agree": 1, "disagree": 0}, "mean_difference": 0.07, "mean_absolute_difference_as_percent_of_the_mean_size": 10.1, "mean_absolute_difference_in_changes_between_members_as_percent_of_their_mean_size": 8.0}, "rev-vdW-DF2 against r²SCAN+rVV10": {"on_each_member's_sign": {"agree": 2, "disagree": 0}, "on_each_pair's_order": {"agree": 1, "disagree": 0}, "mean_difference": -0.015, "mean_absolute_difference_as_percent_of_the_mean_size": 6.5, "mean_absolute_difference_in_changes_between_members_as_percent_of_their_mean_size": 36.0}, "CCSD(T) on a cluster against r²SCAN+rVV10": {"on_each_member's_sign": {"agree": 2, "disagree": 0}, "on_each_pair's_order": {"agree": 1, "disagree": 0}, "mean_difference": 0.11, "mean_absolute_difference_as_percent_of_the_mean_size": 15.8, "mean_absolute_difference_in_changes_between_members_as_percent_of_their_mean_size": 16.0}, "RPBE against r²SCAN+rVV10": {"on_each_member's_sign": {"agree": 2, "disagree": 0}, "on_each_pair's_order": {"agree": 1, "disagree": 0}, "mean_difference": 0.105, "mean_absolute_difference_as_percent_of_the_mean_size": 15.1, "mean_absolute_difference_in_changes_between_members_as_percent_of_their_mean_size": 60.0}, "ωB97M-V on a cluster against r²SCAN+rVV10": {"on_each_member's_sign": {"agree": 2, "disagree": 0}, "on_each_pair's_order": {"agree": 1, "disagree": 0}, "mean_difference": 0.145, "mean_absolute_difference_as_percent_of_the_mean_size": 20.9, "mean_absolute_difference_in_changes_between_members_as_percent_of_their_mean_size": 20.0}}}, {"quantity": "the largest rise on the whole way from the reactants to the products, any desorption included, in eV", "methods_and_checks": ["Plane-wave PAW DFT on slabs in VASP 6.6.1, with no zero-point terms. A learned potential proposed the structures, r²SCAN+rVV10 converged them, and any other method is a single point on those. This sort of step missed our check against measurements. Against 4 measured apparent activation energies, of silanes with silica's OH and of water with Al–CH₃, with zero-point terms added, r²SCAN+rVV10 was off by 0.27 eV on average (31% of their mean size), and too low in 2. On the same structures the error was 0.26 eV (30%) in HSE06-D3(BJ), 0.28 eV (33%) in rev-vdW-DF2, 0.48 eV (56%) in RPBE. Of 5 differences over 0.3 eV between those cases, r²SCAN+rVV10 had the right sign in 3, and was off by 0.45 eV (55%) on average. One reference was measured in supercritical CO₂, and one is our slope through two measured rates. No barrier of a metal precursor, or on a nitride, was checked. As a rough test of energies, one molecule's ligand exchanges in r²SCAN+rVV10 released this share of a whole cycle's measured heat, which includes the film's condensation: 72% for Al₂O₃. These checks, and any counts of repeated searches, are from calculations in our DFT code, another code. On our DFT code's structures for 81 cases, VASP's barriers and energies differed from that code's by a mean 0.016 eV in r²SCAN+rVV10 (1.4% of their mean size), by 0.009 eV or less in HSE06-D3(BJ) and RPBE (under 1%), and by 0.031 eV in rev-vdW-DF2 (3%). In the 38 quickest of 64 cases that were repeated whole, r²SCAN+rVV10's values differed by a median 0.013 eV (1%). But three of those searches ended with another path or site, and had values up to fourfold, or 1.5 eV, apart. RPBE has no dispersion term, so can put a state that dispersion binds, as it does a large adsorbed molecule, far too high. The methods' agreement is therefore also counted without it. A value “on a cluster” is a hybrid's on the slab, corrected to the named method on a cluster that is cut from it, and so isn't independent of that hybrid's."], "members": [{"member": "Cl", "r²SCAN+rVV10": 1.47, "CCSD(T) on a cluster": 1.38, "HSE06-D3(BJ)": 1.44, "rev-vdW-DF2": 1.3, "RPBE": 0.95, "ωB97M-V on a cluster": 1.41}, {"member": "Me", "r²SCAN+rVV10": 0.57, "CCSD(T) on a cluster": 0.66, "HSE06-D3(BJ)": 0.65, "rev-vdW-DF2": 0.6, "RPBE": 0.96, "ωB97M-V on a cluster": 0.74}], "agreement": {"margin": 0.03, "all methods but CCSD(T) on a cluster and RPBE and ωB97M-V on a cluster": {"on_each_member's_sign": {"agree": 2, "disagree": 0}, "on_each_pair's_order": {"agree": 1, "disagree": 0}}, "all methods": {"on_each_member's_sign": {"agree": 2, "disagree": 0}, "on_each_pair's_order": {"agree": 0, "disagree": 0, "too_close_to_tell": 1}}, "HSE06-D3(BJ) against r²SCAN+rVV10": {"on_each_member's_sign": {"agree": 2, "disagree": 0}, "on_each_pair's_order": {"agree": 1, "disagree": 0}, "mean_difference": 0.025, "mean_absolute_difference_as_percent_of_the_mean_size": 5.4, "mean_absolute_difference_in_changes_between_members_as_percent_of_their_mean_size": 12.2}, "rev-vdW-DF2 against r²SCAN+rVV10": {"on_each_member's_sign": {"agree": 2, "disagree": 0}, "on_each_pair's_order": {"agree": 1, "disagree": 0}, "mean_difference": -0.07, "mean_absolute_difference_as_percent_of_the_mean_size": 9.8, "mean_absolute_difference_in_changes_between_members_as_percent_of_their_mean_size": 22.2}, "CCSD(T) on a cluster against r²SCAN+rVV10": {"on_each_member's_sign": {"agree": 2, "disagree": 0}, "on_each_pair's_order": {"agree": 1, "disagree": 0}, "mean_difference": 0.0, "mean_absolute_difference_as_percent_of_the_mean_size": 8.8, "mean_absolute_difference_in_changes_between_members_as_percent_of_their_mean_size": 20.0}, "RPBE against r²SCAN+rVV10": {"on_each_member's_sign": {"agree": 2, "disagree": 0}, "on_each_pair's_order": {"agree": 0, "disagree": 0, "too_close_to_tell": 1}, "mean_difference": -0.065, "mean_absolute_difference_as_percent_of_the_mean_size": 44.6, "mean_absolute_difference_in_changes_between_members_as_percent_of_their_mean_size": 101.1}, "ωB97M-V on a cluster against r²SCAN+rVV10": {"on_each_member's_sign": {"agree": 2, "disagree": 0}, "on_each_pair's_order": {"agree": 1, "disagree": 0}, "mean_difference": 0.055, "mean_absolute_difference_as_percent_of_the_mean_size": 11.3, "mean_absolute_difference_in_changes_between_members_as_percent_of_their_mean_size": 25.6}}}, {"quantity": "the saddle's energy from the gas, in eV", "methods_and_checks": ["Plane-wave PAW DFT on slabs in VASP 6.6.1, with no zero-point terms. A learned potential proposed the structures, r²SCAN+rVV10 converged them, and any other method is a single point on those. This sort of step missed our check against measurements. Against 4 measured apparent activation energies, of silanes with silica's OH and of water with Al–CH₃, with zero-point terms added, r²SCAN+rVV10 was off by 0.27 eV on average (31% of their mean size), and too low in 2. On the same structures the error was 0.26 eV (30%) in HSE06-D3(BJ), 0.28 eV (33%) in rev-vdW-DF2, 0.48 eV (56%) in RPBE. Of 5 differences over 0.3 eV between those cases, r²SCAN+rVV10 had the right sign in 3, and was off by 0.45 eV (55%) on average. One reference was measured in supercritical CO₂, and one is our slope through two measured rates. No barrier of a metal precursor, or on a nitride, was checked. As a rough test of energies, one molecule's ligand exchanges in r²SCAN+rVV10 released this share of a whole cycle's measured heat, which includes the film's condensation: 72% for Al₂O₃. These checks, and any counts of repeated searches, are from calculations in our DFT code, another code. On our DFT code's structures for 81 cases, VASP's barriers and energies differed from that code's by a mean 0.016 eV in r²SCAN+rVV10 (1.4% of their mean size), by 0.009 eV or less in HSE06-D3(BJ) and RPBE (under 1%), and by 0.031 eV in rev-vdW-DF2 (3%). In the 38 quickest of 64 cases that were repeated whole, r²SCAN+rVV10's values differed by a median 0.013 eV (1%). But three of those searches ended with another path or site, and had values up to fourfold, or 1.5 eV, apart. RPBE has no dispersion term, so can put a state that dispersion binds, as it does a large adsorbed molecule, far too high. The methods' agreement is therefore also counted without it. A value “on a cluster” is a hybrid's on the slab, corrected to the named method on a cluster that is cut from it, and so isn't independent of that hybrid's."], "members": [{"member": "Cl", "r²SCAN+rVV10": -0.58, "CCSD(T) on a cluster": -0.54, "HSE06-D3(BJ)": -0.48, "rev-vdW-DF2": -0.33, "RPBE": 0.5, "ωB97M-V on a cluster": -0.43}, {"member": "Me", "r²SCAN+rVV10": -0.01, "CCSD(T) on a cluster": 0.05, "HSE06-D3(BJ)": 0.11, "rev-vdW-DF2": 0.21, "RPBE": 0.96, "ωB97M-V on a cluster": 0.18}], "agreement": {"margin": 0.03, "all methods but CCSD(T) on a cluster and RPBE and ωB97M-V on a cluster": {"on_each_member's_sign": {"agree": 1, "disagree": 0, "too_close_to_tell": 1}, "on_each_pair's_order": {"agree": 1, "disagree": 0}}, "all methods": {"on_each_member's_sign": {"agree": 0, "disagree": 1, "too_close_to_tell": 1}, "on_each_pair's_order": {"agree": 1, "disagree": 0}}, "HSE06-D3(BJ) against r²SCAN+rVV10": {"on_each_member's_sign": {"agree": 1, "disagree": 0, "too_close_to_tell": 1}, "on_each_pair's_order": {"agree": 1, "disagree": 0}, "mean_difference": 0.11, "mean_absolute_difference_as_percent_of_the_mean_size": 37.3, "mean_absolute_difference_in_changes_between_members_as_percent_of_their_mean_size": 3.5}, "rev-vdW-DF2 against r²SCAN+rVV10": {"on_each_member's_sign": {"agree": 1, "disagree": 0, "too_close_to_tell": 1}, "on_each_pair's_order": {"agree": 1, "disagree": 0}, "mean_difference": 0.235, "mean_absolute_difference_as_percent_of_the_mean_size": 79.7, "mean_absolute_difference_in_changes_between_members_as_percent_of_their_mean_size": 5.3}, "CCSD(T) on a cluster against r²SCAN+rVV10": {"on_each_member's_sign": {"agree": 1, "disagree": 0, "too_close_to_tell": 1}, "on_each_pair's_order": {"agree": 1, "disagree": 0}, "mean_difference": 0.05, "mean_absolute_difference_as_percent_of_the_mean_size": 16.9, "mean_absolute_difference_in_changes_between_members_as_percent_of_their_mean_size": 3.5}, "RPBE against r²SCAN+rVV10": {"on_each_member's_sign": {"agree": 0, "disagree": 1, "too_close_to_tell": 1}, "on_each_pair's_order": {"agree": 1, "disagree": 0}, "mean_difference": 1.02, "mean_absolute_difference_as_percent_of_the_mean_size": 347.5, "mean_absolute_difference_in_changes_between_members_as_percent_of_their_mean_size": 19.3}, "ωB97M-V on a cluster against r²SCAN+rVV10": {"on_each_member's_sign": {"agree": 1, "disagree": 0, "too_close_to_tell": 1}, "on_each_pair's_order": {"agree": 1, "disagree": 0}, "mean_difference": 0.17, "mean_absolute_difference_as_percent_of_the_mean_size": 57.6, "mean_absolute_difference_in_changes_between_members_as_percent_of_their_mean_size": 7.0}}}, {"quantity": "the adsorption energy, in eV", "methods_and_checks": ["Plane-wave PAW DFT on slabs in VASP 6.6.1, with no zero-point terms. A learned potential proposed the structures, r²SCAN+rVV10 converged them, and any other method is a single point on those. This sort of step missed our check against measurements. Against 4 measured apparent activation energies, of silanes with silica's OH and of water with Al–CH₃, with zero-point terms added, r²SCAN+rVV10 was off by 0.27 eV on average (31% of their mean size), and too low in 2. On the same structures the error was 0.26 eV (30%) in HSE06-D3(BJ), 0.28 eV (33%) in rev-vdW-DF2, 0.48 eV (56%) in RPBE. Of 5 differences over 0.3 eV between those cases, r²SCAN+rVV10 had the right sign in 3, and was off by 0.45 eV (55%) on average. One reference was measured in supercritical CO₂, and one is our slope through two measured rates. No barrier of a metal precursor, or on a nitride, was checked. As a rough test of energies, one molecule's ligand exchanges in r²SCAN+rVV10 released this share of a whole cycle's measured heat, which includes the film's condensation: 72% for Al₂O₃. These checks, and any counts of repeated searches, are from calculations in our DFT code, another code. On our DFT code's structures for 81 cases, VASP's barriers and energies differed from that code's by a mean 0.016 eV in r²SCAN+rVV10 (1.4% of their mean size), by 0.009 eV or less in HSE06-D3(BJ) and RPBE (under 1%), and by 0.031 eV in rev-vdW-DF2 (3%). In the 38 quickest of 64 cases that were repeated whole, r²SCAN+rVV10's values differed by a median 0.013 eV (1%). But three of those searches ended with another path or site, and had values up to fourfold, or 1.5 eV, apart. RPBE has no dispersion term, so can put a state that dispersion binds, as it does a large adsorbed molecule, far too high. The methods' agreement is therefore also counted without it. A value “on a cluster” is a hybrid's on the slab, corrected to the named method on a cluster that is cut from it, and so isn't independent of that hybrid's."], "members": [{"member": "Cl", "r²SCAN+rVV10": -1.4, "CCSD(T) on a cluster": -1.49, "HSE06-D3(BJ)": -1.36, "rev-vdW-DF2": -1.09, "RPBE": -0.35, "ωB97M-V on a cluster": -1.37}, {"member": "Me", "r²SCAN+rVV10": -0.58, "CCSD(T) on a cluster": -0.61, "HSE06-D3(BJ)": -0.54, "rev-vdW-DF2": -0.39, "RPBE": 0.2, "ωB97M-V on a cluster": -0.56}], "agreement": {"margin": 0.03, "all methods but CCSD(T) on a cluster and RPBE and ωB97M-V on a cluster": {"on_each_member's_sign": {"agree": 2, "disagree": 0}, "on_each_pair's_order": {"agree": 1, "disagree": 0}}, "all methods": {"on_each_member's_sign": {"agree": 1, "disagree": 1}, "on_each_pair's_order": {"agree": 1, "disagree": 0}}, "HSE06-D3(BJ) against r²SCAN+rVV10": {"on_each_member's_sign": {"agree": 2, "disagree": 0}, "on_each_pair's_order": {"agree": 1, "disagree": 0}, "mean_difference": 0.04, "mean_absolute_difference_as_percent_of_the_mean_size": 4.0, "mean_absolute_difference_in_changes_between_members_as_percent_of_their_mean_size": 0.0}, "rev-vdW-DF2 against r²SCAN+rVV10": {"on_each_member's_sign": {"agree": 2, "disagree": 0}, "on_each_pair's_order": {"agree": 1, "disagree": 0}, "mean_difference": 0.25, "mean_absolute_difference_as_percent_of_the_mean_size": 25.3, "mean_absolute_difference_in_changes_between_members_as_percent_of_their_mean_size": 14.6}, "CCSD(T) on a cluster against r²SCAN+rVV10": {"on_each_member's_sign": {"agree": 2, "disagree": 0}, "on_each_pair's_order": {"agree": 1, "disagree": 0}, "mean_difference": -0.06, "mean_absolute_difference_as_percent_of_the_mean_size": 6.1, "mean_absolute_difference_in_changes_between_members_as_percent_of_their_mean_size": 7.3}, "RPBE against r²SCAN+rVV10": {"on_each_member's_sign": {"agree": 1, "disagree": 1}, "on_each_pair's_order": {"agree": 1, "disagree": 0}, "mean_difference": 0.915, "mean_absolute_difference_as_percent_of_the_mean_size": 92.4, "mean_absolute_difference_in_changes_between_members_as_percent_of_their_mean_size": 32.9}, "ωB97M-V on a cluster against r²SCAN+rVV10": {"on_each_member's_sign": {"agree": 2, "disagree": 0}, "on_each_pair's_order": {"agree": 1, "disagree": 0}, "mean_difference": 0.025, "mean_absolute_difference_as_percent_of_the_mean_size": 2.5, "mean_absolute_difference_in_changes_between_members_as_percent_of_their_mean_size": 1.2}}}, {"quantity": "the reaction energy, in eV", "methods_and_checks": ["Plane-wave PAW DFT on slabs in VASP 6.6.1, with no zero-point terms. A learned potential proposed the structures, r²SCAN+rVV10 converged them, and any other method is a single point on those. This sort of step missed our check against measurements. Against 4 measured apparent activation energies, of silanes with silica's OH and of water with Al–CH₃, with zero-point terms added, r²SCAN+rVV10 was off by 0.27 eV on average (31% of their mean size), and too low in 2. On the same structures the error was 0.26 eV (30%) in HSE06-D3(BJ), 0.28 eV (33%) in rev-vdW-DF2, 0.48 eV (56%) in RPBE. Of 5 differences over 0.3 eV between those cases, r²SCAN+rVV10 had the right sign in 3, and was off by 0.45 eV (55%) on average. One reference was measured in supercritical CO₂, and one is our slope through two measured rates. No barrier of a metal precursor, or on a nitride, was checked. As a rough test of energies, one molecule's ligand exchanges in r²SCAN+rVV10 released this share of a whole cycle's measured heat, which includes the film's condensation: 72% for Al₂O₃. These checks, and any counts of repeated searches, are from calculations in our DFT code, another code. On our DFT code's structures for 81 cases, VASP's barriers and energies differed from that code's by a mean 0.016 eV in r²SCAN+rVV10 (1.4% of their mean size), by 0.009 eV or less in HSE06-D3(BJ) and RPBE (under 1%), and by 0.031 eV in rev-vdW-DF2 (3%). In the 38 quickest of 64 cases that were repeated whole, r²SCAN+rVV10's values differed by a median 0.013 eV (1%). But three of those searches ended with another path or site, and had values up to fourfold, or 1.5 eV, apart. RPBE has no dispersion term, so can put a state that dispersion binds, as it does a large adsorbed molecule, far too high. The methods' agreement is therefore also counted without it. A value “on a cluster” is a hybrid's on the slab, corrected to the named method on a cluster that is cut from it, and so isn't independent of that hybrid's."], "members": [{"member": "Cl", "r²SCAN+rVV10": 0.07, "CCSD(T) on a cluster": -0.11, "HSE06-D3(BJ)": 0.08, "rev-vdW-DF2": 0.21, "RPBE": 0.6, "ωB97M-V on a cluster": 0.04}, {"member": "Me", "r²SCAN+rVV10": -1.36, "CCSD(T) on a cluster": -1.4, "HSE06-D3(BJ)": -1.28, "rev-vdW-DF2": -1.17, "RPBE": -0.79, "ωB97M-V on a cluster": -1.33}], "agreement": {"margin": 0.03, "all methods but CCSD(T) on a cluster and RPBE and ωB97M-V on a cluster": {"on_each_member's_sign": {"agree": 2, "disagree": 0}, "on_each_pair's_order": {"agree": 1, "disagree": 0}}, "all methods": {"on_each_member's_sign": {"agree": 1, "disagree": 1}, "on_each_pair's_order": {"agree": 1, "disagree": 0}}, "HSE06-D3(BJ) against r²SCAN+rVV10": {"on_each_member's_sign": {"agree": 2, "disagree": 0}, "on_each_pair's_order": {"agree": 1, "disagree": 0}, "mean_difference": 0.045, "mean_absolute_difference_as_percent_of_the_mean_size": 6.3, "mean_absolute_difference_in_changes_between_members_as_percent_of_their_mean_size": 4.9}, "rev-vdW-DF2 against r²SCAN+rVV10": {"on_each_member's_sign": {"agree": 2, "disagree": 0}, "on_each_pair's_order": {"agree": 1, "disagree": 0}, "mean_difference": 0.165, "mean_absolute_difference_as_percent_of_the_mean_size": 23.1, "mean_absolute_difference_in_changes_between_members_as_percent_of_their_mean_size": 3.5}, "CCSD(T) on a cluster against r²SCAN+rVV10": {"on_each_member's_sign": {"agree": 1, "disagree": 1}, "on_each_pair's_order": {"agree": 1, "disagree": 0}, "mean_difference": -0.11, "mean_absolute_difference_as_percent_of_the_mean_size": 15.4, "mean_absolute_difference_in_changes_between_members_as_percent_of_their_mean_size": 9.8}, "RPBE against r²SCAN+rVV10": {"on_each_member's_sign": {"agree": 2, "disagree": 0}, "on_each_pair's_order": {"agree": 1, "disagree": 0}, "mean_difference": 0.55, "mean_absolute_difference_as_percent_of_the_mean_size": 76.9, "mean_absolute_difference_in_changes_between_members_as_percent_of_their_mean_size": 2.8}, "ωB97M-V on a cluster against r²SCAN+rVV10": {"on_each_member's_sign": {"agree": 2, "disagree": 0}, "on_each_pair's_order": {"agree": 1, "disagree": 0}, "mean_difference": 0.0, "mean_absolute_difference_as_percent_of_the_mean_size": 4.2, "mean_absolute_difference_in_changes_between_members_as_percent_of_their_mean_size": 4.2}}}]}